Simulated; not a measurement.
{"formula": "K3Pr3ZrS8", "space_group": "R-3m", "property": "effective masses", "method": {"name": "r²SCAN+rVV10 without spin–orbit coupling or phonons, as the bare bands' conductivity masses, averaged over each edge's carriers at 300 K", "program": "Our DFT code and BoltzTraP2 26.3.1", "known_error": "We have no test with 4f electrons in the core, and in our tests against HSE06 with spin–orbit coupling, r²SCAN's mean masses were 8% off for the electrons of 12 semiconductors and 13% off for the holes of nine, which were mostly too light."}, "notes": ["A carrier's mass is the harmonic mean over directions.", "The distance to the next band is the least at one k-point, among the states within 0.1 eV of the edge.", "Real 4f levels, which are left out, can lie within the gap, and then take the place of a band edge.", "Spin–orbit coupling splits a degenerate valence top, and can make the holes' density-of-states mass lighter.", "The remaining notes are on the crystal's structure and ground state.", "Pr is calculated as trivalent, with its 4f electrons held in the core, so their moment and levels are left out. Its PAW file is pslibrary's, regenerated with an added f projector that was set by agreement with VASP.", "The gap in r²SCAN+rVV10 is usually too narrow, but the 4f levels that are left out, above all Pr's and Tb's, can really lie inside a wide gap, and make the real one narrower still."], "values": {"electron_mass_mₑ": 0.67, "electron_masses_by_direction_mₑ": {"in the ab plane": 0.51, "along c": 1.9}, "electron_density_of_states_mass_mₑ": 0.74, "effective_density_of_conduction_states_at_300_K_per_cm3": 1.6e+19, "conduction_bottom_at": "Γ", "distance_to_the_next_conduction_band_eV": 0.3, "hole_mass_mₑ": 0.99, "hole_masses_by_direction_mₑ": {"in the ab plane": 0.69, "along c": 7.0}, "hole_density_of_states_mass_mₑ": 2.1, "effective_density_of_valence_states_at_300_K_per_cm3": 7.5e+19, "valence_top_at": "Γ", "distance_to_the_next_valence_band_eV": 0.0}, "structure": {"cell": {"a": 8.198, "c": 22.137}, "sites": [["K", "9d", 0.5, 0, 0.5], ["Pr", "9e", 0.5, 0, 0], ["Zr", "3a", 0, 0, 0], ["S", "6c", 0, 0, 0.2622], ["S", "18h", 0.1527, 0.8473, 0.066]], "relaxed_in": "r²SCAN+rVV10", "starting_structure": "a calculated one from the Alexandria database"}, "ground_state": {"method": "r²SCAN+rVV10", "program": "our DFT code", "energy_above_hull_meV_per_atom": 30, "magnetic_order_without_4f_moments": "none"}, "notes_on_the_results": {"notes": ["Two bands meet at the valence top, to within 5 meV."]}, "run_times": {"this_property": ["Our DFT code, r²SCAN+rVV10 single point with band energies (15 atoms, 25 k-points, bands at 19 k-points): 22 s on 4 vCPUs (Intel Xeon).", "Our DFT code, r²SCAN+rVV10 single point with band energies, 5 runs (15 atoms, 25 k-points): from 13 s (bands at 116 k-points) to 40 s (bands at 320 k-points) on 16 vCPUs (Intel Xeon), summing to 2.1 min.", "BoltzTraP2, band interpolation and Boltzmann transport (15 atoms, 7 bands, 392 irreducible k-points): 13 s on 4 vCPUs (Intel Xeon).", "Together these used 36 vCPU-minutes."]}}